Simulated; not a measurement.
{"title": "A matched pair for the selective deposition of Ru: Ru(chd)(CO)₃, with no inhibitor, on Ru(0001) and on AlN", "precursor": "Ru(chd)(CO)₃ [tricarbonyl(1,3-cyclohexadiene)ruthenium]", "co-reactant": "H₂ [hydrogen]", "series": ["Selective deposition: each precursor, with no inhibitor, on two surfaces. The first is bare Ru(0001), and the second is AlN(0001), with NH₂ on three in four of the top Al atoms and NH₃ on the rest", "Selective deposition: Ru(chd)(CO)₃ [tricarbonyl(1,3-cyclohexadiene)ruthenium], with no inhibitor, on two surfaces. The first is bare Ru(0001), and the second is each member in turn"], "method": "Plane-wave PAW DFT, on periodic slabs. Learned potentials quenched any glass and proposed the poses and paths, and r²SCAN+rVV10 refined the lowest, so it gives the structures, bond lengths and charges. The other functionals' energies are single points on those structures, with hybrids only where the slab has a gap. A lower pose or path may exist, and only a few sorts of first reaction were searched.", "known_errors": "Such calculations failed our test of whether they predict a measured selectivity. A kinetic rule, which we fixed beforehand, turned their energies into a call of growth on one surface, on the other, or with no selectivity. It was right for 22 of 50 published cases (44%), where always saying “no selectivity” is right for 25. Of the 25 selective cases it got 6 and had 3 backwards, and it called 9 of the other 25 selective. Where all the functionals agreed it was right for 19 of 38. On 24 further cases it got 11, as does that same guess. This tests the slabs, the energies and that rule together, and says nothing of any one energy's accuracy. The simpler comparisons of rates that are given here weren't tested themselves, and neither they nor the methods' agreement should be read as a forecast of whether or where a film grows. Each surface is one small, ideal patch, which is taken to stay as it is. A rate is that of the most reactive site that was found, however scarce, so a face with few such sites can seem as reactive as one with many. Steps, grain boundaries, dirt, later reactions, the precursor's decomposition in the gas and the growth of nuclei are left out, so a ratio of first steps' rates isn't a film's selectivity. This method's transition states missed our check against measurements: r²SCAN+rVV10 put 18 of 19, mostly of small molecules on silicon and metals, lower against the gas than experiments do, and was off by 0.38 eV on average (76% of their mean size, or 3.7 decades in a rate at 250 °C), and rev-vdW-DF2 by 0.30 eV (59%). A second check judged r²SCAN+rVV10's mean errors by pass marks that we fixed beforehand. Its measurements are mostly of small molecules, and its desorptions mostly of weakly bound ones, near 200 K. The 55 free-energy barriers to desorption from metals were 22% off, mostly too high, which passes, but is no better than guessing one value for all (rev-vdW-DF2 was 30% off, mostly too low, and misses). Without Au and Ag r²SCAN+rVV10's error is 32%, which would miss. The 31 on bare oxides and graphite were 18% off, which passes (rev-vdW-DF2 was 29% off, and misses). The 20 prefactors of desorption were 1.5 decades off, mostly too high, which only just passes, but is no better than guessing one value for all. The 16 free-energy barriers to a first reaction on metals were 26% off, mostly too low, which misses (rev-vdW-DF2 was 26% off, mostly too low, and misses). The 14 free-energy barriers to a layer's decomposition on metals were 51% off, mostly too high, which misses, and is no better than guessing one value for all (rev-vdW-DF2 was 50% off, and misses). The worst was four times too high, in a perfect layer that left its fragments no free site, and 3 more layers gave no value. The 10 chances that a precursor reacts at a collision were 4.2 decades off, too high in 8, which misses, and is no better than guessing one value for all (rev-vdW-DF2 was 4.0 decades off, too high in 8, and misses). About half of those references are our estimates from the dose that saturates a face, whereas the calculation is for its best site. The 12 chances that H₂ or CH₄ reacts at a collision with a metal were 1.6 decades off, too high in 12, which passes (rev-vdW-DF2 was 1.0 decades off, too high in 10, and passes). The 43 full layers' densities were 27% off, which misses. On metals the outcome was right for 42 of 43 molecules that react on heating, and 18 of 27 that leave whole, which misses. Another 5 of its slowest cases hadn't ended. No rate was checked for a precursor of Mo, Ru or Hf, on a native oxide, or for any precursor on a layer.", "definitions": "Energies are electronic ones, in eV, with no zero-point term. A binding energy, a top and a reaction energy count from the surface and the molecule apart, and are negative where they lie lower. A reaction's top is its highest saddle, or what stands in for one, and its products may lie higher still. Its barrier is that top above the whole molecule's bound state, as it's given. No barrier was searched between that state and the gas or a path's start, so the desorption barrier is taken as the binding's size. A reaction's values are those of the site where its path was followed, and its product may lie lower at another. A table of the fastest reaction's rates takes each method's own fastest at each temperature. A star marks what is bound to the surface, and ·H a molecule or ligand that has taken up a hydrogen.", "rates": {"about": "Rates are by transition-state theory, from each named method's energies on r²SCAN+rVV10's structures, with a value for each temperature. The spread is the range of the methods' logarithms. rev-vdW-DF2 and optB88-vdW are close kin, so their agreement shows little. Gases are ideal, with their translation, rigid rotation, symmetry number and spin. Calculated vibrations are r²SCAN+rVV10's harmonic ones, of the whole molecule and of the surface's light atoms that it engages. A small imaginary one counts as real, and any under 50 cm⁻¹ is raised to that. Estimated vibrations come from a rule of ours, which turns a gas's rigid motions into soft vibrations and is fitted to calculated ones, so their prefactors are only typical ones. On 919 calculated states, most of them outside that fit, it misses the free energy's thermal part by 12% on average (about 13-fold in a rate at 280 °C), and by far more with bulky ligands, so it's shifted to match a like calculated state where there is one. Every site is taken to cover 0.2 nm², to match the calculated one, to ignore its neighbours and to trap each molecule that strikes it while it's empty. Desorption follows from that by detailed balance. “At once” marks a constant over kT/h, about 10¹³ s⁻¹, where this theory fails and no spread is given. A reaction's rate is how fast an unreacted site is converted for good, if that were its only reaction. A product can fall back until its by-product leaves, or until a further step uses it up, which is assumed to take a second. Only the time that a site spends unreacted is counted, so a rate can exceed that step's. An H atom that splits off an arriving molecule on a metal is assumed not to return. The rate includes the wait for a molecule, so it can't exceed the collisions, and methods that all reach that limit may still differ on the barrier. Tunnelling, other conformers and a weakly bound molecule's free gliding are left out, so the spread isn't the whole error. These are single steps on an ideal face, and not rates of growth.", "celsius": [150, 250, 350], "pressures_Pa": {"precursor": 10, "co-reactant": 100}}, "surfaces": {"Ru(0001)": {"is": "bare Ru(0001)", "work_function_eV": {"r²SCAN+rVV10": 5.15}}, "AlN": {"is": "AlN(0001), with NH₂ on three in four of the top Al atoms and NH₃ on the rest", "note": "The slab is undoped, so the field of the crystal's spontaneous polarisation isn't screened by carriers. Its lowest empty level lies at its back, which narrows its gap and can take an adsorbate's electron.", "slab's_band_edges_from_the_vacuum_eV": {"r²SCAN+rVV10": {"highest_filled": -5.23, "lowest_empty": -2.34}, "HSE06-D3(BJ)": {"highest_filled": -5.87, "lowest_empty": -2.4}}}}, "precursor_on_the_clean_surfaces": {"Ru(0001)": {"cell": "1.01 nm², 64 atoms before the gas, 3×3 k-points and 540 eV", "whole_molecule": {"held_by": "9 bonds between its C and the face's Ru, 3 bonds between its O and the face's Ru and 3 bonds between its Ru and the face's Ru", "shortest_distances_Å": {"its C to the face's Ru": 2.13, "its O to the face's Ru": 2.13, "its Ru to the face's Ru": 2.76}, "its_most_stretched_bond": "C–O, by 9%", "bader_charge_of_the_bound_molecule_e": -1.49, "binding_energy_eV": {"r²SCAN+rVV10": -4.23, "rev-vdW-DF2": -3.58, "optB88-vdW": -3.28, "spread": "0.95 eV (22%)"}, "vibrations": "calculated", "desorption": {"log10_prefactor_per_second_at_250_C": 20.9, "log10_rate_constant_per_second": {"r²SCAN+rVV10": [-29.4, -19.8, -13.3], "rev-vdW-DF2": [-21.7, -13.5, -8.0], "optB88-vdW": [-18.2, -10.7, -5.6], "spread": [11.2, 9.1, 7.7]}}}, "fastest_reaction_by_r²SCAN+rVV10_at_250_C": {"equation": "Ru(chd)(CO)₃ → Ru(chd)(CO)₂* + CO*", "doubts": ["Some of these results are doubtful; see the notes after them."], "sort": "scission of its Ru–CO bond", "lengths_at_its_top_Å": {"Ru–C, parting": 2.95}, "bader_charge_of_the_gas's_atoms_at_its_end_e": -1.12, "reaction_energy_eV": {"r²SCAN+rVV10": -4.79, "rev-vdW-DF2": -4.15, "optB88-vdW": -3.99, "spread": "0.80 eV (17%)"}, "vibrations": "calculated", "log10_prefactor_per_second_at_250_C": 13.0, "notes_on_the_results": {"doubts": ["Its reaction energy is that of a lower form of the product, to which no way was calculated."]}}, "other_reactions": [{"equation": "Ru(chd)(CO)₃ → C₉H₇O₃Ru* + H*, by C–H scission", "doubts": ["Some of these results are doubtful; see the notes after them."], "r²SCAN+rVV10": {"reaction_energy_eV": -3.67}, "notes_on_the_results": {"doubts": ["Another proposed path, which might be lower, came to nothing in DFT."]}}]}, "AlN": {"cell": "1.00 nm², 144 atoms before the gas, 1×1 k-points and 540 eV", "whole_molecule": {"held_by": "no bond or hydrogen bond, going by distances", "shortest_distances_Å": {"its H to the face's N": 2.55}, "bader_charge_of_the_bound_molecule_e": -0.03, "binding_energy_eV": {"r²SCAN+rVV10": -0.63, "rev-vdW-DF2": -0.51, "optB88-vdW": -0.72, "HSE06-D3(BJ)": -0.63, "ωB97M-V": -0.69, "spread": "0.21 eV (33%)"}, "vibrations": "calculated", "desorption": {"log10_prefactor_per_second_at_250_C": 17.7, "log10_rate_constant_per_second": {"r²SCAN+rVV10": [11.5, 12.7, "at once"], "rev-vdW-DF2": [12.9, "at once", "at once"], "optB88-vdW": [10.4, 11.8, 12.8], "HSE06-D3(BJ)": [11.5, 12.7, "at once"], "ωB97M-V": [10.9, 12.2, 13.1], "spread": [2.5, null, null]}}}, "fastest_reaction_by_r²SCAN+rVV10_at_250_C": {"equation": "Ru(chd)(CO)₃ → Ru(chd)(CO)₂* + CO", "sort": "loss of its CO to the gas", "lengths_at_its_top_Å": {"Ru–C, parting": 3.24, "Ru–N, forming": 2.4}, "desorption_barrier_of_the_by_product_eV": {"r²SCAN+rVV10": 0.22, "rev-vdW-DF2": 0.17, "optB88-vdW": 0.25, "HSE06-D3(BJ)": 0.2, "ωB97M-V": 0.21, "spread": "0.08 eV (36%)"}, "vibrations": "calculated", "log10_prefactor_per_second_at_250_C": 13.6}, "other_reactions": [{"equation": "N–H* + Ru(chd)(CO)₃ → N–Ru(CO)₃(chd·H)*, with further changes of bonds", "doubts": ["Some of these results are doubtful; see the notes after them."], "r²SCAN+rVV10": {"reaction_energy_eV": 0.99}, "notes_on_the_results": {"doubts": ["At 250 °C its product mostly falls back.", "A neighbouring proton served, and at the path's end its group hasn't got the reacting group's own in return.", "Bonds other than its own changed too, and the energies include that.", "Its reaction energy is that of a lower form of the product, to which no way was calculated."]}}]}}, "co_reactant_on_the_clean_surface": {"Ru(0001)": {"cell": "1.01 nm², 64 atoms before the gas, 3×3 k-points and 510 eV", "doubts": ["Some of these results are doubtful; see the notes after them."], "whole_molecule": {"held_by": "2 bonds between its H and the face's Ru", "shortest_distances_Å": {"its H to the face's Ru": 1.7}, "its_most_stretched_bond": "H–H, by 28%", "bader_charge_of_the_bound_molecule_e": -0.07, "binding_energy_eV": {"r²SCAN+rVV10": -0.68, "rev-vdW-DF2": -0.51, "optB88-vdW": -0.43, "spread": "0.25 eV (37%)"}, "vibrations": "calculated", "desorption": {"log10_prefactor_per_second_at_250_C": 14.7, "log10_rate_constant_per_second": {"r²SCAN+rVV10": [7.1, 8.5, 9.5], "rev-vdW-DF2": [9.1, 10.2, 10.9], "optB88-vdW": [10.1, 11.0, 11.6], "spread": [3.0, 2.5, 2.1]}}}, "fastest_reaction_by_r²SCAN+rVV10_at_250_C": {"equation": "H₂ → H* + H*", "doubts": ["Some of these results are doubtful; see the notes after them."], "sort": "scission of its H–H bond", "lengths_at_its_top_Å": {"H–H, parting": 1.17}, "bader_charge_of_the_gas's_atoms_at_its_end_e": -0.56, "barrier_eV": {"r²SCAN+rVV10": 0.02, "rev-vdW-DF2": 0.03, "optB88-vdW": 0.04, "spread": "0.02 eV"}, "top_eV": {"r²SCAN+rVV10": -0.66, "rev-vdW-DF2": -0.48, "optB88-vdW": -0.38, "spread": "0.28 eV (42%)"}, "reaction_energy_eV": {"r²SCAN+rVV10": -1.38, "rev-vdW-DF2": -1.17, "optB88-vdW": -1.04, "spread": "0.34 eV (25%)"}, "vibrations": "calculated", "notes_on_the_results": {"doubts": ["By r²SCAN+rVV10 at 250 °C its H could return within a second, so its rate holds only if that H is carried off."]}}, "log10_rate_of_the_fastest_reaction_per_site_per_second": {"r²SCAN+rVV10": [6.3, 6.2, 6.2], "rev-vdW-DF2": [6.3, 6.2, 6.2], "optB88-vdW": [6.3, 6.2, 6.2], "spread": [0.0, 0.0, 0.0]}, "notes_on_the_results": {"doubts": ["The bound molecule has a bond far longer than in the gas (H–H, by 28%), so it's only loosely called whole."]}}}, "comparison": {"about": "These are calculated steps on ideal slabs, and no forecast of whether or where a film grows, even where the methods agree. A rule that we built on such steps called 22 of 50 published cases of selective deposition rightly (44%), where always saying “no selectivity” gets 25. What follows comes from the same states as the rates above. The precursor's uptake is how often an empty site gains it for at least a second. Where the bound molecule stays that long, every collision is assumed to count, less any that a calculated saddle before that state turns back. Otherwise it's the collisions times the chance of its likeliest reaction that leaves its central atom there. It has a range where a product can fall back or carry that atom off, or where the whole molecule, if it ignored its neighbours, would fill most sites but leaves within a second, as the further step that uses that state up takes a second or no time. Where r²SCAN+rVV10 has a by-product leave within that second, its calculated exit is the further step, and gives no range.", "log10_of_the_precursor's_uptake_on_Ru(0001)_over_that_on_AlN": {"r²SCAN+rVV10": [23.0, 19.4, 17.0], "rev-vdW-DF2": [24.6, 20.7, 18.0], "optB88-vdW": [20.4, 17.3, 15.1], "spread": [2.9]}, "at_250_C": "By r²SCAN+rVV10, on Ru(0001) the precursor binds by 4.2 eV and stays, and is assumed to be taken up at every collision, which is an upper limit, as any barrier on its way in is left out. On AlN the precursor is taken up by reacting (Ru(chd)(CO)₃ → Ru(chd)(CO)₂* + CO), at under 10^-10 s⁻¹. Its calculated uptake is at least tenfold faster on Ru(0001) by all 3 methods."}}